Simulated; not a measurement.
{"formula": "Y4ScMg5", "space_group": "P4/mmm", "property": "orbital make-up of the electronic states", "method": {"name": "r²SCAN, with Löwdin's projections of the states", "program": "our DFT code", "known_error": "In our tests on 61 crystals, our DFT code and VASP agreed within 0.05 eV on a centre and 1 point on a share nine times in ten, but another choice of orbitals often changes a share by 10 to 60% of itself, and typically moves a centre by 0.1 eV, or by 0.3 for an early metal's d and 0.7 for a metal's p."}, "notes": ["Our DFT code projects the states on free atoms' orbitals, made orthogonal by Löwdin's method, and our own script averages over energy, so counts and shares are approximate.", "A shell's centre is the mean energy of the middle 80% of its filled states, over all its element's atoms, and its marks are the means around their 10% and 90% points. Its count includes its share of the bonds, so a formally empty shell has one too.", "Energies are from the Fermi level, and states are counted down to −17 eV. A shell may have gaps between its marks, so its centre is a mean and needn't be a level. Weight in a distant band can pull a mark far out, and the centre too.", "Densities of states are of both spins, and are converged to about 5%, except beside narrow peaks and in dips. Those at the Fermi level are averaged over about 0.1 eV, so beside a steep edge they take in its tail.", "The rest of the states lies in shells that aren't named, such as most elements' outer s, or in no orbital, as between the atoms. Most metals' empty p shells aren't projected on, so their neighbours' counts and shares take in part of that weight.", "The d shells of Y and Sc are wide enough to take in part of the neighbours' states, so their weight in the filled states and at the Fermi level can be too high."], "caution": "The crystal's structure or ground state is in some doubt; see the notes after the results.", "values": {"filled_shells": {"Y 4d": {"electrons_per_atom": 2.5, "centre_eV": -1.08, "lower_mark_eV": -2.7, "upper_mark_eV": -0.2}, "Sc 3d": {"electrons_per_atom": 2.0, "centre_eV": -0.88, "lower_mark_eV": -2.5, "upper_mark_eV": -0.1}}, "states_at_the_fermi_level_per_eV_per_atom": 0.94, "mean_states_per_eV_per_atom_in_ranges_from_the_fermi_level": {"−1.5 to 0 eV": 0.84, "−0.3 to 0 eV": 1.15, "0 to 0.3 eV": 0.94, "0 to 1.5 eV": 0.84}, "shares_at_the_fermi_level_percent": {"Y 4d": 58, "Sc 3d": 16, "the rest": 26}, "states_at_the_fermi_level_per_eV_per_atom_of_its_element": {"Y 4d": 1.37, "Sc 3d": 1.51}}, "structure": {"cell": {"a": 3.759, "c": 19.01}, "sites": [["Y", "2g", 0, 0, 0.1927], ["Y", "2g", 0, 0, 0.3972], ["Sc", "1a", 0, 0, 0], ["Mg", "1d", 0.5, 0.5, 0.5], ["Mg", "2h", 0.5, 0.5, 0.089], ["Mg", "2h", 0.5, 0.5, 0.2951]], "relaxed_in": "r²SCAN", "starting_structure": "a calculated one from the Alexandria database"}, "ground_state": {"method": "r²SCAN", "program": "our DFT code", "energy_above_hull_meV_per_atom": 6, "magnetic_order": "antiferromagnetic", "kind_of_order_is_decided_in_this_method": false}, "notes_on_the_results": {"notes": ["Within 1.5 eV of the Fermi level the density of states, per eV and atom and averaged over about 0.1 eV, is highest (1.21) at −0.20 eV. It stays above half of that from −1.23 to +0.53 eV. Within 1.5 eV of the Fermi level it is lowest (0.42) at the lower end of that range.", "The remaining notes are on the crystal's structure and ground state.", "The magnetic order is undecided, since the lowest states are too close to rank with confidence. DFT often gives a metal weak moments that the real one lacks, so this one's may not be real."]}, "run_times": {"this_property": ["Our DFT code, r²SCAN single point with density of states (20 atoms, 300 k-points, 972-point k-mesh for the density of states, spin-polarised): 2.3 min on 16 vCPUs (AMD EPYC)."]}}